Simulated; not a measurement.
{"formula": "Ca2FeGaO5", "space_group": "Pnma", "property": "magnetocrystalline anisotropy and orbital moments", "method": {"name": "r²SCAN with spin–orbit coupling, in the projected form, by second variation, without the spins' canting", "program": "dft", "known_error": "On insulators with first-row d³ or high-spin d⁵ ions in our tests, it missed the measured anisotropy by up to 0.35 meV per magnetic atom. On eight of those in the DFT code, second variation missed by up to 0.13 meV, which was half of that crystal's measured value, and gave the wrong sign for one with a tiny anisotropy. r²SCAN has no unique form for spins that can tilt. On 60 random magnets with small cells, in the DFT code but with older PAW data and coarser k-meshes, the spin–orbit part in its multicollinear form, which we trust less, differed from the projected form's by a median of 21%, and had the other sign for 6."}, "notes": ["In the calculated order, spins are opposed in all of the Fe–Fe pairs at 3.90 Å and in none at 5.41 Å. The real crystal's pattern can be another.", "The anisotropy is for 0 K, and includes the dipolar energy. We haven't tested the orbital moments against measurements.", "An element's sites are numbered as they come in the structure.", "The remaining notes are on the crystal's structure and ground state.", "In our tests on oxides, the gap in r²SCAN with a U missed measured ones by 0.5 eV on average, and was about as often too wide as too narrow.", "r²SCAN+U can choose the wrong magnetic order, or give one to a crystal that really has none."], "structure": {"cell": {"a": 5.41, "b": 14.592, "c": 5.62}, "sites": [["Ca", "8d", 0.0225, 0.1087, 0.4745], ["Fe", "4a", 0, 0, 0], ["Ga", "4c", 0.0472, 0.25, 0.932], ["O", "4c", 0.3923, 0.25, 0.8697], ["O", "8d", 0.0331, 0.6427, 0.9227], ["O", "8d", 0.2338, 0.5166, 0.2667]], "relaxed_in": "r²SCAN+U (U = 2.5 eV on Fe)", "starting_structure": "a calculated one from the Materials Project"}, "values": {"anisotropy_constant_MJ_per_m3": 0.09, "anisotropy_energy_meV_per_magnetic_atom": 0.063, "easy_axis": "b", "hard_axis": "a", "direction_is_clear_of_the_known_error": false, "orbital_moments_μB": {"spins along b": {"Fe": 0.017}, "spins along c": {"Fe": 0.016}}}, "ground_state": {"method": "r²SCAN+U", "program": "dft", "energy_above_hull_meV_per_atom": 0, "magnetic_order": "antiferromagnetic"}, "notes_on_the_results": {"notes": ["Spin–orbit coupling is added to the collinear state by second variation. In r²SCAN the spin moments within atomic spheres are Fe ±3.78, O2 ±0.06 μB. This calculation leaves out the U, so its moments and gap differ from the ground state's. Without spin–orbit coupling, and on a rough k-mesh, the gap is about 1.3 eV.", "The easiest direction comes out as b. Spins along c cost 0.063 meV per magnetic atom more, and along a, the hardest, 0.076. The barrier between the first two is K = 0.090 MJ/m³. In our tests on insulators semilocal functionals have missed by as much as this K, so which direction is easiest is in some doubt.", "In meV per magnetic atom, the energy along c less that along b is made of +0.0249 from spin–orbit coupling in second variation and +0.0376 from the dipolar fields between the atoms (without a sample's shape). Half the change in each element's spin–orbit energy is Ca −0.0022, Fe −0.0051, Ga +0.0076, O +0.0195. That splits what two elements cause together equally between them, and would add up to the first part if second order were exact.", "Orbital moments are means over a site's atoms, projected on orthogonalised (Löwdin) atomic orbitals, in second variation, and positive where parallel to the atom's spin.", "The dipolar part is summed over the spin density of the run without spin–orbit coupling. It leaves out each atom's field on itself, taking an atom to be all the points that lie nearest to it. With touching spheres as the atoms, it would be +0.0495 meV per magnetic atom, in place of +0.0376.", "In its projected form, r²SCAN sees the spin density only along the direction that is being tested, so a tilt of the spins away from that direction has no exchange field. Symmetry lets the spins cant when they lie along some of these directions. The projected form leaves out the energy of that canting, which can exceed the whole anisotropy, and reverse its sign. Second variation in the multicollinear form, which includes canting but can also give an ion a false anisotropy, above all one of spin ½, would make the whole energy along c less that along b −0.110 meV per magnetic atom, in place of +0.063, and c the easiest direction.", "The finest k-mesh has 240 points, with a smearing of 0.05 eV. The directions are compared by their free energies at that smearing. The PAW data and the cutoff, of 594 eV, are the defaults of the DFT code."]}, "run_times": {"this_property": ["r²SCAN single point (36 atoms, 30 k-points, spin-polarised): 36 s on 8 vCPUs (Intel Xeon).", "NumPy and SciPy, dipolar sum over the spin density: 53 s on 8 vCPUs (Intel Xeon).", "r²SCAN single point with force-theorem magnetic anisotropy, continued from the converged state, 3 runs (36 atoms, 30 k-points, spin-polarised): from 96 s to 6.1 min (240-point k-mesh for the non-self-consistent bands) on 8 vCPUs (Intel Xeon), summing to 14 min.", "Together these used 2.0 vCPU-hours."]}}